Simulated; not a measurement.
{"formula": "La21Mn8C12Sb7", "space_group": "Fm-3m", "property": "surface energy and work function", "of": {"face": "(1 1 1)", "terminations": ["Mn, with 3 C at 0.23 Å beneath it as cut", "La, with Mn at 0.77 Å beneath it as cut"]}, "method": {"name": "r²SCAN on a slab", "program": "dft", "known_error": "In our r²SCAN tests on four faces of Fe and Ni, work functions were 0.25 to 1.0 eV too low, and Fe's mean surface energy matched measurement; other magnets' are untested."}, "notes": ["The slab was started in the crystal's magnetic order, and no other was tried at the face.", "The surface stress is rough: in our test on one face of a metal, it went from 0.8 to 1.9 N/m with the mesh and the thickness.", "The moments are sizes, for each element's outermost atoms, however deep those lie. Each is within a sphere whose radius is about 0.4 of its atom's shortest bond, so a change in that bond at the face changes the value by that alone.", "The cut breaks 15.9 La–La (3.74 to 3.98 Å), 7.5 La–Sb (3.40 to 3.44 Å), 5.0 La–C (2.54 to 2.58 Å) and 5.0 La–Mn (3.26 to 3.27 Å) bonds per nm², for the two new faces together.", "The slab's two sides differ, so its energy and stress are their means, and any pair of numbers is in the order of the terminations.", "The slab is bare and stoichiometric. A learned potential (PET-OMat) chose its cut and starting positions, from which r²SCAN relaxed it, with its middle held. A reconstruction may have been missed, and no other thickness was tried.", "The values leave out spin–orbit coupling.", "The remaining notes are on the crystal's structure and ground state.", "r²SCAN can give a metal moments that are too large, or that the real one lacks, and can choose the wrong order."], "caution": "Some of these results are doubtful; see the notes after them.", "structure": {"cell": {"a": 16.609}, "sites": [["La", "4a", 0, 0, 0], ["La", "32f", 0.1369, 0.1369, 0.1369], ["La", "48i", 0.5, 0.1702, 0.1702], ["Mn", "32f", 0.3065, 0.3065, 0.3065], ["C", "48g", 0.1043, 0.25, 0.25], ["Sb", "4b", 0.5, 0.5, 0.5], ["Sb", "24e", 0.2065, 0, 0]], "relaxed_in": "r²SCAN", "starting_structure": "a measured one from the Crystallography Open Database", "slab": {"atoms": 96, "thickness_A": 19.2, "surface_cell": {"a": 11.74, "b": 11.74, "gamma": 60.1}}}, "values": {"mean_surface_energy_J_per_m2": 0.96, "work_function_eV": [2.84, 2.7], "mean_tensile_surface_stress_averaged_over_directions_N_per_m": 0.8, "outer_atoms_move_out_from_slab_middle_A": [{"Mn": -0.04}, {"La": -0.44}], "moment_within_spheres_of_topmost_atoms_μB": [{"Mn": 3.04}, {"Mn": 3.03}], "their_moment_within_spheres_in_the_crystal_μB": [{"Mn": 2.38}, {"Mn": 2.38}]}, "ground_state": {"method": "r²SCAN", "program": "dft", "energy_above_hull_meV_per_atom": 0, "magnetic_order": "antiferromagnetic"}, "notes_on_the_results": {"notes": ["Those differ slightly, which adds to the error of any difference between the runs, and can by itself fail a check.", "Another cut of this face gives 0.95 J/m², as the mean of its two sides.", "The remaining notes are on the crystal's structure and ground state.", "In its magnetic order, a distortion strains the crystal by up to 0.3% and shifts atoms by up to 0.04 Å, which is averaged out in the structure that is given."]}, "run_times": {"this_property": ["The learned potential PET-OMat, first guess at the structure, which DFT may not use (48 atoms): 12 s on 4 vCPUs (Intel Xeon).", "The learned potential PET-OMat, screening and relaxations of candidate slabs, 3 runs (at most 96 atoms): from 55 s (1 face) to 2.1 min (3 faces) on 16 vCPUs (AMD EPYC), summing to 4.4 min.", "r²SCAN relaxation in a fixed cell (96 atoms, 16 k-points, spin-polarised, cell with vacuum, 12 steps): 6.8 h on 32 vCPUs (Intel Xeon).", "r²SCAN single point, 6 runs (spin-polarised): from 10 min (48 atoms, 200 k-points) to 23 min (96 atoms, 25 k-points, cell with vacuum) on 32 vCPUs (Intel Xeon), summing to 1.7 h.", "r²SCAN single point (48 atoms, 175 k-points, spin-polarised): 15 min on 16 vCPUs (Intel Xeon).", "r²SCAN relaxation in a fixed cell, 3 runs (96 atoms, spin-polarised, cell with vacuum, 8 steps): from 20 min (12 k-points) to 41 min (16 k-points) on 32 vCPUs (Intel Xeon), summing to 95 min.", "Together these used 327 vCPU-hours.", "These runs were for 4 cuts of its faces together."]}}